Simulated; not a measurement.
{"formula": "La3YS4", "space_group": "C2/m", "property": "optical response and colour of a metal", "method": {"name": "r²SCAN", "program": "dft", "known_error": "In our tests on 21 metals, its reflectance near 633 nm missed the measured one by 4 percentage points in the median, but by 19 to 28 in copper, TiN and AuAl₂, and in an earlier test by 38 in VN."}, "notes": ["The spectrum is that of independent particles, without local fields or spin–orbit coupling. The free electrons' damping isn't calculated, but taken as 0.1 eV. The transitions between bands are smeared by 0.1 eV, and their lifetimes, which would smooth peaks and dips, are left out.", "A reflectance is a flat surface's at normal incidence, and the colour is that of its mirror reflection in daylight. They and ε are means over polarisations. The film is free-standing and has that mean ε, and the sunlight is AM1.5G. The sphere is far smaller than the wavelength, and a value for a range is a mean over photon energy.", "r²SCAN misplaces the f levels of La, so the transitions from or to them are unreliable.", "The lowest plasmon is taken as the first energy at which ε₁ rises through zero with an ε₂ under 2, or under 5 if that zero is sharp. The strongest peak of energy loss can lie far higher. Over 8 eV ε₁ often grazes zero, so the plasmon can be many eV wide, and another zero could have counted. Its energy hasn't been tested against measurement."], "values": {"unscreened_plasma_energy_of_free_electrons_eV": 5.2, "least_unscreened_plasma_energy_over_polarisations_eV": 4.97, "polarisation_of_plasmon_and_onset": "none, as they are those of the mean ε", "lowest_plasmon_eV": 12.04, "interband_onset_eV": null, "reflectance_percent": {"450 nm": 25, "550 nm": 33, "633 nm": 66, "650 nm": 70}, "permittivity_at_633_nm": {"ε1": -3.7, "ε2": 2.2}, "interband_ε2": {"0.5 eV": 21, "0.75 eV": 7.2, "1 eV": 3.6, "1.25 eV": 2.2, "1.5 eV": 1.9, "2 eV": 1.8, "3 eV": 1.8, "5 eV": 3.9}, "plasmonic_quality_−ε1/ε2_at_633_nm": 1.7, "colour_CIELAB": {"L*": 69, "a*": 19, "b*": 22, "C*": 29}, "sunlight_absorbed_by_an_opaque_piece_percent": 34, "daylight_through_a_10_nm_film_percent": 75, "width_of_hyperbolic_range_eV": 0.0, "absorption_of_a_small_sphere_in_water_um2_per_um3": {"400 to 700 nm": 52, "700 to 1350 nm": 7.9}, "mean_interband_ε2_from_800_to_2500_nm": 5.5}, "structure": {"cell": {"a": 13.63, "b": 4.092, "c": 7.101, "beta": 100.11}, "sites": [["La", "2a", 0, 0, 0], ["La", "4i", 0.2541, 0, 0.7531], ["Y", "2d", 0, 0.5, 0.5], ["S", "4i", 0.1173, 0, 0.3861], ["S", "4i", 0.3783, 0, 0.1398]], "relaxed_in": "r²SCAN", "starting_structure": "a guess, made by putting other elements into another crystal's structure, and relaxing or resizing it with learned potentials"}, "ground_state": {"method": "r²SCAN", "program": "dft", "energy_above_hull_meV_per_atom": 7, "magnetic_order": "none"}, "notes_on_the_results": {"notes": ["The free electrons' plasma energy is 5.20 eV (5.4 nearly perpendicular to the bc plane, 5.2 along b and 5.0 at 5° from c). The mean ε₁ first rises through zero at 2.86 eV, but with an ε₂ of 2.3 that is too damped to count as a plasmon. With such a loss a zero counts only if its width is under a fifth of its energy, and this one's width is 1.84 eV. The lowest zero that is sharp, or has little loss, is the plasmon at 12.04 eV.", "Up to 8 eV, the mean ε₂ of the transitions between bands has local peaks of 2.9 at 2.5 eV and 8.0 at 6.3 eV. It is already over 1 at 0.3 eV, the lowest energy that is looked at, so no onset is given. But it falls under 1 higher up. Counting only energies below 5 eV, it stays there longest from 3.49 eV, and that stretch ends at 3.81 eV. A clear window, in which it stays under 1 just above the plasmon, is looked for only where the plasmon lies under 5 eV.", "At 633 nm, depending on the polarisation, the reflectance runs from 64 to 67%, a contrast of 3 points.", "Between 0.5 and 5 eV, a small sphere of it in water absorbs with its most prominent peak at 1.99 eV, where its cross-section for each volume is 98 μm² per μm³ and ε is −3.4 + 2.0i. The sphere's plasmon needs ε₁ near −3.5 and a small ε₂.", "From 2.83 eV to 2.89 eV, ε₁ is negative for one polarisation and positive for another. But to count as hyperbolic it has to be larger in size than ε₂ in both, and no such range is 0.05 eV wide. Within that stretch it comes nearest at 2.86 eV, where ε is −0.08 + 2.4i along b and 0.08 + 2.3i nearly perpendicular to the bc plane."]}, "run_times": {"this_property": ["r²SCAN single point with independent-particle optics (8 atoms, 324 k-points, 96 empty bands, k·p interpolation between the k-points): 90 min on 4 vCPUs (AMD EPYC)."]}}